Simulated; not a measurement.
{"formula": "Sr2In2O5", "space_group": "C2/m", "property": "electric field gradients and quadrupole couplings", "method": {"name": "r²SCAN", "program": "dft", "known_error": "In our tests on 74 crystals, 83 quadrupole couplings of various elements lay typically 10% from the measured ones, and within 25% four times in five, though small ones can be far off."}, "notes": ["The gradients are for atoms at rest. Vzz is the tensor's principal value of largest size. A coupling is the size of eQVzz/h, for the isotope's tabulated quadrupole moment Q (Stone, IAEA, INDC(NDS)-0833, 2021). A site's number counts its element's sites in the structure's order.", "Spin–orbit coupling is left out, which can move the gradients at and beside In. In our tests it moved some heavy elements' by next to nothing, and Bi's in Bi₂Se₃ by over half.", "The remaining notes are on the crystal's structure and ground state.", "The gap of an oxide of Zn, Cd, In or tetravalent Sn in r²SCAN is often half the real one."], "caution": "Some of these results are doubtful; see the notes after them.", "structure": {"cell": {"a": 11.621, "b": 4.124, "c": 6.694, "beta": 123.84}, "sites": [["Sr", "4i", 0.3756, 0, 0.7252], ["In", "4i", 0.1117, 0, 0.8079], ["O", "2a", 0, 0, 0], ["O", "4i", 0.122, 0, 0.4998], ["O", "4i", 0.3497, 0, 0.0836]], "relaxed_in": "r²SCAN", "starting_structure": "a calculated one from the Alexandria database"}, "values": {"sites": {"Sr": {"Vzz_1e21_V_per_m2": -3.13, "asymmetry": 0.4, "isotope": "87Sr", "quadrupole_coupling_size_MHz": 23.1, "highest_NQR_line_MHz": 3.8}, "In": {"Vzz_1e21_V_per_m2": 7.3, "asymmetry": 0.03, "Vzz_axis": "towards a neighbouring O", "isotope": "115In", "quadrupole_coupling_size_MHz": 136, "highest_NQR_line_MHz": 22.7}, "O1": {"Vzz_1e21_V_per_m2": 7.85, "asymmetry": 0.12, "isotope": "17O", "quadrupole_coupling_size_MHz": 4.86, "highest_NQR_line_MHz": 1.45}, "O2": {"Vzz_1e21_V_per_m2": 3.63, "asymmetry": 0.86, "isotope": "17O", "quadrupole_coupling_size_MHz": 2.25, "highest_NQR_line_MHz": 0.608}, "O3": {"Vzz_1e21_V_per_m2": -5.51, "asymmetry": 0.77, "isotope": "17O", "quadrupole_coupling_size_MHz": 3.41, "highest_NQR_line_MHz": 0.938}}}, "ground_state": {"method": "r²SCAN", "program": "dft", "energy_above_hull_meV_per_atom": 87, "magnetic_order": "none"}, "notes_on_the_results": {"notes": ["By Löwdin's projections, In's p orbital along the axis of Vzz holds 0.39 electrons, and the two across it 0.41 each on average. These counts move charge from anions to cations, so they compare only between sites with like neighbours, and to about 0.03 electron. In our tests an imbalance of under 0.2 electron followed the gradient poorly.", "Where the asymmetry is near 1, Vzz's sign and axis say little.", "The remaining notes are on the crystal's structure and ground state.", "Another structure of this formula, a measured one (COD 2002271) in space group Ima2, lies 41 meV per atom below the crystal."]}, "run_times": {"this_property": ["r²SCAN single point with electric field gradients (9 atoms, 288 k-points): 14 s on 4 vCPUs (AMD EPYC).", "r²SCAN single point (9 atoms, 288 k-points): 14 s on 4 vCPUs (AMD EPYC).", "Together these used 1.9 vCPU-minutes."]}}